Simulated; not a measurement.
{"step": "SiH2F2* → SiHF2* + H*", "face": "Ir(211)", "about": "Part of a network of reactions for the thermal atomic layer deposition of Ir on itself. The slab was cut from the crystal at rev-vdW-DF2's lattice (a = 3.859 Å), and is 8.5 Å thick, with its lowest 50% of atoms held. It has (111) terraces three atoms wide, between (100) steps. In rev-vdW-DF2's tests of this slab with Cl, CO and an adatom, a finer k-mesh than the energies' moved an energy of adsorption by up to 0.008 eV (0.4%), a wider cell (where the site was the same) by 0.009 eV (0.5%), and more held layers by 0.02 eV (1.2%), where the percentages are of those energies' mean size.", "method": "Plane-wave PAW DFT in our DFT code. rev-vdW-DF2 made the structures and vibrations, from starts that learned potentials proposed, and r²SCAN+rVV10, optB88-vdW and RPBE are single points on those structures. optB88-vdW is close kin to rev-vdW-DF2, so their agreement shows little, and RPBE has no dispersion, so it binds large fragments too weakly. A star marks what is adsorbed. Each fragment is alone in its cell on a clean face, where a film that grows is crowded and rough. Energies are electronic, with no zero-point energy unless they say so. The slab is Ir72, with its lowest 36 atoms held, in a cell of 1.09 nm² by 27.5 Å, with a dipole correction. Its k-mesh is 2×2 shifted for structures and 3×3 shifted for energies, which are extrapolated from a Gaussian smearing of 0.2 eV. Each energy had a search for lower electronic states. rev-vdW-DF2's also tested for a magnet, and the other methods have spin only where it found one. Wavenumbers are with the slab held still, so by the reduced mass the stretch of a bond to one of its atoms is too low, by up to about half where that atom is much the lighter. Reactants and products are each at their lowest found, and apart, from runs that aren't among those timed here. For a metal complex that any cycle doses, a whole silane, H2, O2, O3 and N2O, that is only among the forms in which it lands from the gas. Free molecules and solids were relaxed in rev-vdW-DF2 too, in cells and meshes of their own, and each method has one cutoff for them and the slab. Atoms count as bonded within 1.22 times the sum of their covalent radii plus 0.1 Å, and hollows of different stacking aren't told apart.", "search": "The learned potential PET-MAD began 18 scans and 40 guesses with the bonds half made, and refined the lowest, which it also tried at 24 other places. Another learned potential climbed from 32 copies of the lowest tops. DFT tried 3 of the lowest paths, and a lower one may exist. Moves between sites and conformers are taken to be faster than the step. One calculator jumped between all these structures, which is the likely cause of any warning on its trajectory's energy.", "known_errors": ["Against 15 barriers of small molecules on Ru, Rh, Ir and NiAl, derived from measurements (three are those of functionals that match molecular beams, one of them RPBE), the mean absolute error was 0.41 eV (46% of the mean size) in rev-vdW-DF2, 0.50 (55%) in r²SCAN+rVV10, 0.35 (39%) in optB88-vdW and 0.16 (18%) in RPBE. On average rev-vdW-DF2 put the 7 from the gas 0.56 eV (77%) too low, the 5 splittings on the surface 0.29 eV (31%) too low and the 3 recombinations 0.28 eV (22%) too high. In rev-vdW-DF2, 29 differences between them of over 0.2 eV (0.87 on average) were 58% off, and 86% had the right sign. So rev-vdW-DF2 missed our pass mark (0.2 eV and 25%, with differences under 50% off and 85% right in sign). RPBE met it. Trends between faces are barely tested. No measured case had a halogen, a precursor or a large ligand, or was on Mo or a silicide.", "A random 162 steps were searched again on PET-MAD alone, about three times as hard and from another seed. In rev-vdW-DF2 its top was over 0.1 eV lower (about 14% of a typical barrier) in 24, and that much higher in 11. Only 10 of the lower ones were converged saddles that lead to the products, and those were at most 0.5 eV lower.", "As a test of the program alone, VASP made r²SCAN+rVV10 single points on the same structures for 1099 steps of smaller fragments without spin. Its barriers differed from our DFT code's by a mean 0.004 eV (0.6% of their mean size), and by at most 0.03."], "outcome": "The top is a saddle that was converged on DFT's forces, with a negative curvature along its mode. DFT relaxations from its two sides gave the structures before and after it. Those could stop at 0.05 eV/Å, so either may be a shelf and no true minimum. The saddle's mode hardly changes the reacting Si–H distance, so it's mainly another motion, such as a turn, a slide or an approach to the slab.", "top_above_the_reactants_eV": {"rev-vdW-DF2": 0.07, "r²SCAN+rVV10": 0.06, "optB88-vdW": 0.07, "RPBE": -0.02, "range": "0.09 eV, of values near zero (0.01 eV without RPBE)"}, "top_above_the_free_molecule_eV": {"rev-vdW-DF2": -0.25, "r²SCAN+rVV10": -0.39, "optB88-vdW": -0.31, "RPBE": 0.15, "range": "0.54 eV, 196% of their mean size (0.14 eV without RPBE)", "signs": "differ, but only by RPBE's"}, "reaction_energy_eV": {"rev-vdW-DF2": -1.86, "r²SCAN+rVV10": -2.12, "optB88-vdW": -1.75, "RPBE": -1.72, "range": "0.40 eV, 21% of their mean size (0.37 eV without RPBE)", "signs": "agree"}, "rates": {"about": "By transition-state theory, at kT/h over the highest in free energy of the top and the two sides, with no tunnelling, diffusion or count of equivalent paths. Where two fragments meet, a constant is per site, and is to be multiplied by both coverages. The adsorbate's atoms vibrate harmonically on a rigid slab, with imaginary modes and those under 50 cm⁻¹ raised to that, which understates the entropy of what is loosely bound.", "°C": [200, 300, 400], "forward": {"rev-vdW-DF2_zero_point_change_to_the_top_eV": 0.0, "rev-vdW-DF2_prefactor_over_the_top_at_300_°C_per_s": "1.9e+12", "log10_rate_constant_per_s": {"rev-vdW-DF2": [11.6, 11.7, 11.8], "r²SCAN+rVV10": [11.7, 11.8, 11.9], "optB88-vdW": [11.6, 11.7, 11.8], "RPBE": [12.6, 12.5, 12.5], "range": [1.0, 0.8, 0.7], "range_without_RPBE": [0.1, 0.1, 0.1]}}, "backward": {"rev-vdW-DF2_zero_point_change_to_the_top_eV": 0.04, "rev-vdW-DF2_prefactor_over_the_top_at_300_°C_per_s": "2.7e+13", "log10_rate_constant_per_s": {"rev-vdW-DF2": [-7.6, -3.9, -1.3], "r²SCAN+rVV10": [-10.2, -6.1, -3.2], "optB88-vdW": [-6.5, -3.0, -0.5], "RPBE": [-5.1, -1.9, 0.4], "range": [5.1, 4.2, 3.6], "range_without_RPBE": [3.7, 3.1, 2.7]}}, "from_the_gas": {"about": "Of an ideal gas that is trapped at every collision, and then either leaves or takes this step, on 15 sites a nm².", "collisions_per_site_and_s_at_10_Pa": [9800.0, 8900.0, 8200.0], "log10_chance_per_collision": {"rev-vdW-DF2": [-0.7, -0.9, -1.1], "r²SCAN+rVV10": [-0.1, -0.2, -0.3], "optB88-vdW": [-0.3, -0.5, -0.6], "RPBE": [-4.8, -4.4, -4.0], "range": [4.7, 4.2, 3.7], "range_without_RPBE": [0.6, 0.7, 0.8]}}}, "in_rev-vdW-DF2": {"apart": {"SiH2F2*": "no bond to the slab", "SiHF2*": "Si to 1 Ir", "H*": "H to 2 Ir"}, "along_the_path": {"before": {"eV_against_the_top_on_the_structures_mesh": -0.03, "parting_Si2–H4_Å": 1.48, "bonded": "no bond to the slab"}, "top": {"eV_against_the_top_on_the_structures_mesh": 0.0, "parting_Si2–H4_Å": 1.48, "bonded": "no bond to the slab"}, "after": {"eV_against_the_top_on_the_structures_mesh": -1.84, "parting_Si2–H4_Å": 2.5, "bonded": "Si to 2 Ir; H to 2 Ir"}}, "at_the_top": {"bonds_to_the_slab_Å": "none, and the nearest contact is 2.83 Å", "own_bonds_Å": {"F1–Si2": 1.6, "Si2–H3": 1.48, "Si2–H4": 1.48, "Si2–F5": 1.61}, "bader_charge_e": -0.03, "bader_charges_e": {"F1": -0.85, "Si2": 2.98, "H3": -0.65, "H4": -0.65, "F5": -0.86}, "work_function_eV": {"clean": 5.53, "with_it": 5.27}, "largest_move_of_a_slab_atom_Å": 0.01, "wavenumbers_cm-1": "54i 20 25 29 52 78 295 647 694 801 850 908 923 2188 2228", "structure_Å": "F1 0.00 0.00 3.43; Si2 1.49 0.53 3.18; H3 2.05 0.98 4.47; H4 1.46 1.54 2.10; F5 2.37 -0.73 2.69"}}, "notes": ["SiH2F2* is taken as it lands from the gas, with no full bond from its Si to the slab. A form with one may be much lower, and may be the one in which it lands on another face.", "In RPBE the reactant lies above the free molecule at this structure, so that method's rates here mean little."], "doubts": ["Some of these results are doubtful; see the notes after them."], "notes_on_the_results": {"doubts": ["On PET-MAD the molecule broke as it landed in 79 of 112 tries, so it probably also has a faster way to split than this one."]}, "run_times": ["a search for a fragment's poses with the learned potential PET-MAD (77 atoms): 748 s on 16 vCPUs (Intel Xeon).", "a search for a step's saddles with the learned potential PET-MAD (77 atoms): 1,068 s on 16 vCPUs (Intel Xeon).", "rev-vdW-DF2 search for a saddle and its ends in our DFT code, with the learned potential PET-MAD choosing the steps, 3 runs (77 atoms): 244 to 3,350 s each on 16 vCPUs (AMD EPYC, Intel Xeon).", "rev-vdW-DF2 relaxation of a slab in our DFT code (72 atoms): 37 s on 16 vCPUs (AMD EPYC).", "rev-vdW-DF2 single point on a slab in our DFT code, with a search for lower electronic states, 3 runs (72 to 77 atoms): 43 to 546 s each on 16 vCPUs (AMD EPYC).", "r²SCAN+rVV10 single point on a slab in our DFT code, with a search for lower electronic states, 2 runs (72 to 77 atoms): 208 to 302 s each on 16 vCPUs (AMD EPYC).", "optB88-vdW single point on a slab in our DFT code, with a search for lower electronic states, 2 runs (72 to 77 atoms): 76 to 111 s each on 16 vCPUs (AMD EPYC, Intel Xeon).", "RPBE single point on a slab in our DFT code, with a search for lower electronic states, 2 runs (72 to 77 atoms): 53 s each on 16 vCPUs (AMD EPYC).", "searches for saddles and their ends with a learned potential, and not DFT (77 atoms): 34 s on one shared H100.", "rev-vdW-DF2 relaxation of a held top in our DFT code, with the learned potential PET-MAD choosing the steps (77 atoms): 46 s on 16 vCPUs (AMD EPYC).", "rev-vdW-DF2 force constants of an adsorbate by finite differences in our DFT code (77 atoms): 2,000 s on 16 vCPUs (Intel Xeon)."]}